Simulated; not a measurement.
{"formula": "SrMoO3", "space_group": "C2/m", "property": "barrier to an ion's migration", "of": {"ion": "Sr", "charge": 2, "mechanism": "vacancy", "path": "the easiest"}, "method": {"name": "r²SCAN+U (U = 2.7 eV on Mo) in a supercell, on paths from nudged elastic bands in the learned potential PET-OMat", "program": "The DFT code, with UPET 0.3.1 and ASE 3.30 for the paths"}, "notes": ["The barrier is the least energy, above the lowest form of one isolated vacancy, at which the hops that were found join into an endless path. The energy to make the vacancy, its binding to other defects, and zero-point motion are left out.", "The supercell has 80 atoms and repeats every 11.2 Å, with the crystal's lattice held. The vacancy is made by removing Sr²⁺, against a uniform background charge, so no polaron goes with it.", "The potential's own figures and the size corrections come from structures that the learned potential PET-OMat relaxed and DFT didn't. The potential was trained on PBE, and has no notion of charge.", "Each energy has its own size correction, for the strain between the defect and its periodic copies, which the potential finds in a cell of 320 atoms. By a sum over point charges, the charge's interaction with its copies makes the barrier too high by about 0.8 eV divided by the static permittivity, which wasn't calculated.", "The search follows a limited number of forms and hops, and can miss a lower path.", "Fixed settings of the search for hops, unless a run says otherwise: BFGS relaxes the defect's forms to 0.015 eV/Å or for 150 steps, whichever comes first. Each hop is first relaxed halfway along, in up to 5 of the roomiest ways past the atoms in between. Only hops that may bear on a barrier, and a few more, get a band, by one of those ways. Another way gets one only if its middle lies below that band's top, so a lower way can be missed. A band starts with 5 to 9 images between its ends, and has springs of 1 eV/Å² and the improved tangent. FIRE moves it to 0.3 eV/Å or for 25 steps, and then, with its top image climbing and looser limits for the others, to 0.04 eV/Å or for 80 steps. A band that passes a resting place is split there. A top image that hasn't settled is then moved on its own, by BFGS. A hop is given up if its ends relax to other places, if over 0.12 eV/Å is left on its top image, or if an atom jumps over 2.2 Å between images. In a larger cell BFGS relaxes each form and saddle to 0.01 eV/Å or for 110 steps, with a saddle kept from moving along its band. Any band still running 120 minutes into the search is stopped, and so is any relaxation at 180 minutes.", "Fixed settings of DFT's correction of a hop: it takes up to 10 quasi-Newton steps, which start from the potential's force constants and move no atom over 0.2 Å. They end once the next is predicted to change the energy by under 0.02 eV, or 0.06 after the last that is allowed, and that change is added. A saddle whose first forces reach 0.15 eV/Å (rms) is also tested by a step off it, if any step is left.", "The remaining notes are on the crystal's structure and ground state.", "The gap in r²SCAN+U may be too narrow, but a U on Mo or W can also open a gap in a crystal that is really a metal.", "r²SCAN+U can choose the wrong magnetic order, or give one to a crystal that really has none.", "With a U, an order of the d orbitals can distort a crystal far more than it really does."], "caution": "Some of these results are doubtful; see the notes after them.", "values": {"barrier_eV": 2.88, "path_crosses_the_crystal": "along a", "hops_calculated_in_DFT": [{"between": "two Sr sites", "length_Å": 3.94, "direction": "along a", "saddle_above_the_lowest_form_eV": 2.87}, {"between": "two Sr sites", "length_Å": 3.93, "direction": "along a", "saddle_above_the_lowest_form_eV": 2.88}, {"between": "two Sr sites", "length_Å": 4.04, "direction": "along b", "saddle_above_the_lowest_form_eV": 3.48}], "energy_above_the_lowest_form_eV": {"the plain vacancy": 0.0, "the form that turned up along a path": 0.06}, "neighbours_of_the_moving_ion": {"at_the_limiting_saddle": "4 O at 2.34 Å and 4 Mo at 2.97 Å", "nearest_other_atom_there": "O at 3.25 Å", "nearest_O_there_had_they_not_moved": "1.73 to 2.28 Å", "nearest_O_when_it_is_on_its_lattice_site": "7 at 2.52 to 2.84 Å"}, "size_correction_in_the_barrier_eV": 0.03, "by_the_learned_potential_alone": {"barrier_eV": 2.8, "energies_along_the_limiting_hop_without_size_correction_eV": [0.0, 0.16, 0.86, 2.1, 2.82, 2.13, 0.93, 0.22, 0.06], "limiting_hop_bows_by_Å": 0.1}}, "structure": {"cell": {"a": 7.874, "b": 8.086, "c": 5.596, "beta": 133.94}, "sites": [["Sr", "4i", 0.2489, 0, 0.4986], ["Mo", "4e", 0.25, 0.25, 0], ["O", "4g", 0, 0.2223, 0], ["O", "4h", 0, 0.2142, 0.5], ["O", "4i", 0.3062, 0, 0.0582]], "relaxed_in": "r²SCAN+U (U = 2.7 eV on Mo)", "starting_structure": "a calculated one from the Materials Project"}, "ground_state": {"method": "r²SCAN+U", "program": "dft", "energy_above_hull_meV_per_atom": 9, "magnetic_order": "antiferromagnetic"}, "notes_on_the_results": {"notes": ["In PET-OMat the perfect supercell is slightly unstable: relaxed from small random shifts, its atoms end up to 0.31 Å from their sites, and its energy falls by 5.3 meV per atom, or 0.43 eV in all. The hops are those of the distorted supercell, with one of each kind standing for the rest, though sites that should be alike differ by 0.06 eV.", "As the potential relaxes it, without DFT, the vacancy can rest in several forms. The lowest turned up only along one of the paths, and is on a single site. Another, which is as low, is on a single site too, with the atoms round it relaxed differently.", "The supercell's net moment is 0.0 μB with the vacancy at rest, and 0.0 at the saddle. Each was started from one pattern of spins, and other states of the spins or orbitals, which weren't searched, could shift the barrier.", "On the potential's vacancy and saddle, r²SCAN+U found forces of 0.42 eV/Å (rms). Relaxing them in r²SCAN+U moved atoms by up to 0.14 Å. That took 4 steps for the vacancy and 7 steps for the saddle.", "Of 9 candidate hops, the potential has a finished band for 5. With no correction for the cell's size, it has the limiting hop's top at 2.82 eV. The lowest hops that this calculation left to the potential are one of 4.04 Å along [102], with its top at 3.32 eV; one of 4.02 Å along [102], at 3.38 eV.", "By the potential alone, on structures that it relaxed and with its size corrections, joining hops into one network in the ab plane takes 0.34 eV more than its own easiest path.", "Joining hops into one network in all three directions takes 3.48 eV, by a calculation that rests partly on structures which only the potential relaxed.", "To the potential this lattice is squeezed, with a mean pressure of 6.1 GPa, which can shift its own values. PET-OMat learned the oxides and fluorides of Mo with a Hubbard U. PET-OMat takes no spins as input, and learned mostly from parallel ones.", "In the supercell the potential has 2.82 eV for the saddle that limits its own easiest path, and on the same structures, with no atom moved, a second potential, MACE-MPA-0, has 2.97 eV.", "The remaining notes are on the crystal's structure and ground state.", "The crystal's relaxation began in space group Imma with 10 atoms in the primitive cell, and didn't keep that symmetry.", "The crystal lies 9 meV per atom above another structure of this formula, one from the Materials Project in space group P-1.", "Against the structure on which the magnetic orders were first compared, the lowest one's relaxation strains the crystal by up to 1.3% and shifts atoms by up to 0.09 Å."]}, "run_times": {"this_property": ["The learned potential PET-OMat, relaxations and nudged elastic bands for a vacancy's hops, then single points of the smaller cell in MACE-MPA-0 (79 atoms, at least 5 paths, minima and saddles relaxed again with 319 atoms): 4.7 min on 16 vCPUs (AMD EPYC).", "The learned potential PET-OMat, finite-difference Hessian to precondition DFT's steps, 5 runs (79 atoms): 42 to 61 s each on 4 vCPUs (AMD EPYC), summing to 4.7 min.", "r²SCAN+U single point, 39 runs (79 atoms, 4 k-points, spin-polarised, charged cell): 36 s to 2.6 min each on 16 vCPUs, summing to 36 min.", "Together these used 11 vCPU-hours."]}}